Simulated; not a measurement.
{"formula": "AgPbOBr", "space_group": "P4/nmm", "property": "orbital make-up of the electronic states", "method": {"name": "r²SCAN+rVV10, with Löwdin's projections of the states", "program": "our DFT code", "known_error": "In our tests on 61 crystals, our DFT code and VASP agreed within 0.05 eV on a centre and 1 point on a share nine times in ten, but another choice of orbitals often changes a share by 10 to 60% of itself, and typically moves a centre by 0.1 eV, or by 0.3 for an early metal's d and 0.7 for a metal's p."}, "notes": ["Our DFT code projects the states on free atoms' orbitals, made orthogonal by Löwdin's method, and our own script averages over energy, so counts and shares are approximate.", "A shell's centre is the mean energy of the middle 80% of its filled states, over all its element's atoms, and its marks are the means around their 10% and 90% points. Its count includes its share of the bonds, so a formally empty shell has one too.", "What a shell has below the lowest energy that is counted, as in the 2s bands of N, O and F, is left out, so its count can be short.", "Energies are from the valence-band top, and states are counted down to −12 eV, or −17 for Pb 6s. A shell may have gaps between its marks, so its centre is a mean and needn't be a level. Weight in a distant band can pull a mark far out, and the centre too.", "The shares of the highest filled and the lowest empty state are means over any states that are degenerate with them. Those within 0.3 eV can differ, since a flatter band nearby can outweigh that state.", "These states are calculated without spin–orbit coupling, which would split Br 4p and Pb 6p.", "The remaining notes are on the crystal's structure and ground state.", "r²SCAN+rVV10 puts Cu's and Ag's filled d levels too high, so such a compound's gap is typically 0.8 to 1.5 eV too narrow, and can close."], "caution": "Some of these results are doubtful; see the notes after them.", "values": {"filled_shells": {"Ag 4d": {"electrons_per_atom": 9.9, "centre_eV": -3.67, "lower_mark_eV": -5.0, "upper_mark_eV": -2.2}, "Pb 6s": {"electrons_per_atom": 1.7, "centre_eV": -5.89, "lower_mark_eV": -7.6, "upper_mark_eV": -0.8}, "Pb 6p": {"electrons_per_atom": 1.2, "centre_eV": -2.23, "lower_mark_eV": -4.0, "upper_mark_eV": -0.4}, "O 2p": {"electrons_per_atom": 4.9, "centre_eV": -2.29, "lower_mark_eV": -5.8, "upper_mark_eV": -0.6}, "Br 4p": {"electrons_per_atom": 5.5, "centre_eV": -3.88, "lower_mark_eV": -5.5, "upper_mark_eV": -1.7}}, "shares_within_0.3_eV_of_the_valence_band_top_percent": {"O 2p": 56, "Pb 6p": 22, "Pb 6s": 16, "Br 4p": 2, "the rest": 4}, "shares_within_0.3_eV_of_the_conduction_band_bottom_percent": {"Br 4p": 16, "O 2p": 5, "Pb 6s": 3, "Pb 6p": 3, "the rest": 72}, "shares_of_the_highest_filled_state_percent": {"O 2p": 59, "Pb 6p": 18, "Pb 6s": 14, "Br 4p": 4, "Ag 4d": 1, "the rest": 3}, "shares_of_the_lowest_empty_state_percent": {"Br 4p": 15, "Pb 6p": 5, "Pb 6s": 1, "the rest": 79}}, "structure": {"origin_choice": 2, "cell": {"a": 3.914, "c": 13.8}, "sites": [["Ag", "2c", 0.25, 0.25, 0.4228], ["Pb", "2c", 0.25, 0.25, 0.9118], ["O", "2a", 0.75, 0.25, 0], ["Br", "2c", 0.25, 0.25, 0.6247]], "relaxed_in": "r²SCAN+rVV10", "starting_structure": "a calculated one from the Materials Project"}, "ground_state": {"method": "r²SCAN+rVV10", "program": "our DFT code", "energy_above_hull_meV_per_atom": 86, "magnetic_order": "none"}, "notes_on_the_results": {"notes": ["The rest of the states lies in shells that aren't named, such as most elements' outer s, or in no orbital, as between the atoms. At the conduction-band bottom it is so large that the named shells are a poor description. Most metals' empty p shells aren't projected on, so their neighbours' counts and shares take in part of that weight."]}, "run_times": {"this_property": ["Our DFT code, r²SCAN+rVV10 single point with density of states (8 atoms, 192 k-points, 784-point k-mesh for the density of states): 12 s on 16 vCPUs (AMD EPYC)."]}}